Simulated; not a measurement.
{"formula": "Ga2SbAs", "space_group": "P-4m2", "property": "point defect", "of": {"defect": "As on Sb's site"}, "method": {"name": "r²SCAN+rVV10 supercell at one k-point, searched from several starting structures in PBEsol, corrected for its size, and set against HSE06's band edges", "program": "VASP 6.6.1, with our DFT code for the band edges and the permittivity, and pydefect 0.10.1 for the correction", "known_error": "This sort of defect wasn't checked systematically, but donors' levels deeper than 0.1 eV were 0.4 eV from measured ones on average, and anion vacancies' 0.6 eV; formation energies were 0.5 eV off for Schottky and Frenkel pairs, nearly all in halides, and a like calculation of neutral oxygen vacancies was 0.8 eV off."}, "notes": ["Charges from +2 to −2 were calculated, in a supercell of 48 atoms whose images lie 11.0 Å apart. There, at one mean-value k-point, away from Γ, VASP relaxed 13 defect structures with PBEsol, and then, with r²SCAN+rVV10, the best at each charge that the defect held. A relaxation stops, often at its first step in the second functional, once it is predicted to gain under 4 meV more in the first or 8 meV in the second, and that gain is counted. One that runs out of steps may have up to 50 meV left. The size correction (after Kumagai and Oba) uses a static permittivity of 15.9. Across a direct gap of only 0.32 eV that permittivity may be too large, and so the correction too small.", "An electron that might trap itself beside it wasn't sought. Only the nearest neighbours are listed, so longer bonds may be left out.", "The remaining notes are on the crystal's structure and ground state.", "The ground state's two gaps alone don't show whether spin–orbit coupling has inverted the bands.", "With spin–orbit coupling a gap in r²SCAN+rVV10 is usually too narrow, unless the bands are inverted, so it needn't be nearer the real one than the gap without."], "caution": "Some of these results are doubtful; see the notes after them.", "structure": {"cell": {"a": 4.157, "c": 5.88}, "sites": [["Ga", "2g", 0, 0.5, 0.2672], ["Sb", "1a", 0, 0, 0], ["As", "1c", 0.5, 0.5, 0.5]], "relaxed_in": "r²SCAN+rVV10", "starting_structure": "an ordered model of a disordered alloy, made by putting other elements into a structure from the Materials Project or the Crystallography Open Database and relaxing it with the learned potential PET-OMat"}, "values": {"host_band_gap_eV": 0.66, "stable_charges": [0], "transition_levels": [], "formation_energy_with_fermi_level_at_valence_band_top_eV": {"0": -0.1}, "formation_energy_with_fermi_level_in_mid_gap_eV": -0.1, "growth_for_these_energies": {"favours_the_defect": "most", "chemical_potentials_from_elements_at_0_K_eV": {"As": -0.47, "Sb": 0.0}, "in_equilibrium_with": ["the phases into which the crystal would decompose, in its place", "solid GaAs from the Materials Project"]}}, "ground_state": {"method": "r²SCAN+rVV10", "program": "our DFT code", "energy_above_hull_meV_per_atom": 35, "magnetic_order": "none"}, "notes_on_the_results": {"notes": ["Aligned by the mean electrostatic potential, HSE06's valence-band top lies 0.14 eV below r²SCAN+rVV10's, and its conduction-band bottom 0.24 eV above r²SCAN+rVV10's, whose gap is 0.28 eV with the supercell's settings. These values leave out spin–orbit coupling, which narrows the ground state's gap by 0.18 eV. Unless it is said below, a deep level stays put while those edges move, so its depth changes by that edge's shift.", "The defect is neutral at every Fermi level, with no level in the gap.", "At a charge of 0, it has 4 Ga at 2.48 Å, where Sb had 4 Ga at 2.61 Å.", "These energies put the crystal 35 meV per atom above its competing phases of other formulas, so it is taken as level with them, which narrows the chemical potentials' range or fixes them.", "The remaining notes are on the crystal's structure and ground state.", "In r²SCAN+rVV10, a gap as narrow as this crystal's is often half the real one, or less."]}, "run_times": {"this_property": ["Our DFT code, r²SCAN single point, 2 runs (4 atoms): 5 s (96 k-points) and 7 s (392 k-points) on 4 vCPUs (AMD EPYC).", "Our DFT code, r²SCAN single point with band energies, 4 runs (4 atoms): from 7 s (216 k-points, bands at 13 k-points) to 9 s (216 k-points, bands at 138 k-points) on 4 vCPUs (AMD EPYC), summing to 30 s.", "Our DFT code, HSE06 single point with band energies (4 atoms, 245 k-points, bands at 3 k-points): 44 s on 16 vCPUs (AMD EPYC).", "Our DFT code, r²SCAN DFPT Γ-point phonons, permittivity and Born charges with their ground state (4 atoms, 392 k-points, 4,400-point k-mesh for the density and further k-points of its own for the field's response): 47 s on 16 vCPUs (AMD EPYC).", "pydefect, finite-size charge corrections, 12 runs: 2 to 3 s each on 4 vCPUs (AMD EPYC), summing to 35 s.", "Its runs, timed or not, include those on the perfect crystal, and any on an element, but not those behind its hull of competing phases."]}}